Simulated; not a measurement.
{"formula": "Ag2CdGeSe4", "space_group": "I-42m", "property": "point defect", "of": {"defect": "Ge vacancy"}, "method": {"name": "HSE06 supercell at one k-point, with the atoms held where r²SCAN+rVV10 left them after a search in PBEsol, and corrected for its size", "program": "VASP 6.6.1, with our DFT code for the band gap and the permittivities, our DFT code for the step to the valence-band top, and pydefect 0.10.1 for the correction", "known_error": "This sort of defect wasn't checked systematically, but donors' levels deeper than 0.1 eV were 0.3 eV from measured ones on average, and anion vacancies' 0.5 eV. Any check of this hybrid's levels against measurement, here or in the notes, used r²SCAN's step from the supercell's highest filled level to the valence-band top. None was repeated with the hybrid's own step, which is used here. That step is calculated in our DFT code, and is taken to be the same in VASP."}, "notes": ["The remaining notes are on the crystal's structure and ground state.", "r²SCAN+rVV10 puts Cu's and Ag's filled d levels too high, so such a compound's gap is typically 0.6 to 1.1 eV too narrow, and can close."], "caution": "Some of these results are doubtful; see the notes after them.", "values": {"host_band_gap_eV": 0.88, "stable_charges": null, "transition_levels": [{"charges": "+2/+1", "above_valence_band_eV": 0.43, "below_conduction_band_eV": 0.44}, {"charges": "+1/-2", "above_valence_band_eV": null, "below_conduction_band_eV": null}]}, "structure": {"cell": {"a": 5.856, "c": 12.126}, "sites": [["Ag", "4d", 0, 0.5, 0.25], ["Cd", "2a", 0, 0, 0], ["Ge", "2b", 0, 0, 0.5], ["Se", "8i", 0.2286, 0.2286, 0.3812]], "relaxed_in": "r²SCAN+rVV10", "starting_structure": "a calculated one, made by putting other elements into a structure from the Materials Project or the Crystallography Open Database and relaxing it with the learned potential PET-OMat"}, "ground_state": {"method": "r²SCAN+rVV10", "program": "our DFT code", "energy_above_hull_meV_per_atom": 21, "magnetic_order": "none"}, "notes_on_the_results": {"notes": ["Charges from +4 to −4 were calculated, in a supercell of 48 atoms whose images lie 11.1 Å apart. There, at one mean-value k-point, away from Γ, VASP relaxed 58 defect structures with PBEsol, and then, with r²SCAN+rVV10, the best at each charge that the defect held. A relaxation stops, often at its first step in the second functional, once it is predicted to gain under 4 meV more in the first or 8 meV in the second, and that gain is counted. One that runs out of steps may have up to 50 meV left. The size correction (after Kumagai and Oba) uses a static permittivity of 10.2 to 11.7 by axis, from our DFT code's perturbation theory with r²SCAN. That functional gives this crystal a direct gap of only 0.32 eV, so the permittivity is a rough one, from a coarse k-mesh that avoids the points of high symmetry.", "VASP then ran HSE06 on six of the defect's structures and on the perfect cell, with the atoms held. Those are the states that were stable in r²SCAN or might become so, and the hybrid hasn't tested any other charge. The valence-band top is the perfect cell's highest level, moved by HSE06's own step from its k-point to the true top, and the gap of 0.9 eV is HSE06's by our DFT code. The step from the perfect cell's highest filled level to the valence-band top is 0.25 eV, by two HSE06 runs in our DFT code on r²SCAN+rVV10's structures: the perfect supercell at its one k-point, and the crystal's own cell on a k-mesh. Having only one k-point shifts that level, usually downwards through the exact exchange, and counting the step from it cancels that error.", "A hybrid can put a charge's structures and spins in another order than r²SCAN+rVV10 does, and tends to favour bonds between anions. So any other one that r²SCAN+rVV10 had relaxed was to be repeated too, if by r²SCAN+rVV10's differences of energy it would come within 0.2 eV of being stable in HSE06, within 0.5 eV at a charge that HSE06 hadn't yet run, or within 0.8 eV where it has more such bonds than r²SCAN+rVV10's choice. That added two runs, at a charge of 0 and −2. For the charge of 0, a state with one more such bond and no unpaired electron lies 0.46 eV below the first one that HSE06 ran, and takes its place. r²SCAN+rVV10 had put it about as low as its own choice. For the charge of −2, a state with one more such bond lies 0.35 eV below the first one that HSE06 ran, and takes its place. r²SCAN+rVV10 had put it 0.18 eV above its own choice.", "As the Fermi level rises through the gap, the defect's charge seems to go from +2 to +1, then −2. (+2/+1) lies 0.43 eV above the valence-band top and 0.44 eV below the conduction-band bottom. (+1/−2) isn't settled: at a charge of 0, a further electron may well be held like the one before it, but this method can't show by how much. The charge of −2 may not be stable at all, since the state at a charge of 0 may lie lower.", "At a charge of −2, its 4 nearest Se (at first 2.38 Å away) move by 0.1 to 0.6 Å inwards, and two Se have formed a bond of 2.44 Å. At a charge of +1, with one unpaired electron and 69% of the atoms' spin on three Se, one Se atom nearby moves 2.5 Å, into the empty site, and then has 3 Se at 2.45 to 2.56 Å. At a charge of +2, one Se atom nearby moves 2.3 Å, into the empty site, and then has 3 Se at 2.39 to 2.45 Å.", "At a charge of +4 and −2 at least one starting structure didn't settle, or rearranged the whole cell, and is left out. At a charge of −2 or above, the vacancy's holes can bond the anions around it in many ways. So further starting structures brought those anions together, or moved one towards the empty site. The most promising new structures, if any, were also relaxed in r²SCAN+rVV10, and count where it finds them clearly lower. A still lower one isn't ruled out.", "At a charge of +1 and +2 it has in effect become Se on Ge's site beside a vacancy of Se. No barrier to that change was calculated, so a plain vacancy may persist, with other levels. Only the nearest neighbours are listed, so longer bonds may be left out.", "The study in r²SCAN has these doubts, which the hybrid hasn't tested. With the Fermi level at the conduction-band bottom, Cd on Ge's site and a distant vacancy of Cd together may cost less, so there this vacancy may turn into such a pair.", "In r²SCAN another spin lay about as low at a charge of −1. The hybrid wasn't run with that spin, so such a charge may be more stable than it seems here.", "Separate calculations, on this crystal or similar ones, suggest that, at a charge of −2, −3 or −4, the vacancy may have a lower structure than this search found, in which an atom of another element has left its own site for the empty one. So the values that this is estimated to change most aren't given, and others may be off by some tenths of an eV. The other values and notes are for the structures that were found, which may persist behind a barrier that wasn't calculated."]}, "run_times": {"this_property": ["Our DFT code, r²SCAN single point, 2 runs (8 atoms): 10 s (75 k-points) and 18 s (200 k-points) on 4 vCPUs (AMD EPYC).", "Our DFT code, r²SCAN single point with band energies, 3 runs (8 atoms): from 12 s (147 k-points, bands at 3 k-points) to 26 s (147 k-points, bands at 70 k-points) on 4 vCPUs (AMD EPYC), summing to 50 s.", "Our DFT code, HSE06 single point with band energies (8 atoms, 75 k-points, bands at 1 k-point): 52 s on 16 vCPUs (AMD EPYC).", "Our DFT code, HSE06 single point (8 atoms, 75 k-points): 32 s on 16 vCPUs (AMD EPYC).", "Our DFT code, r²SCAN DFPT permittivity and Born charges with their ground state (8 atoms, 75 k-points): 15 min on 4 vCPUs (AMD EPYC).", "Our DFT code, r²SCAN DFPT Γ-point phonons with their ground state (8 atoms, 75 k-points): 15 min on 16 vCPUs (AMD EPYC).", "pydefect, finite-size charge corrections, 74 runs: 2 to 4 s each on 4 vCPUs, summing to 3.1 min.", "Our DFT code, HSE06 single point of the perfect supercell for the step to the valence-band top (48 atoms, 1 k-point): 32 s on 16 vCPUs (Intel Xeon).", "Our DFT code, HSE06 single point with band edges for the step to the valence-band top (8 atoms, 100 k-points): 39 s on 16 vCPUs (Intel Xeon).", "Its runs, timed or not, include those on the perfect crystal, and the semilocal search for the defect's structures."]}}